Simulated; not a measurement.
{"formula": "CrCo3Ni", "space_group": "P-1", "property": "magnetocrystalline anisotropy and orbital moments", "method": {"name": "r²SCAN with spin–orbit coupling, in the projected form, by second variation, summed by tetrahedra, without the spins' canting", "program": "dft", "known_error": "On 20 ferromagnetic metals in our tests, given their measured structures and orders, it had the measured easy direction for 16 and the anisotropy constant within a factor of two for 10, but another order can reverse its sign. r²SCAN has no unique form for spins that can tilt. On 60 random magnets with small cells, in the DFT code but with smearing, older PAW data and coarser k-meshes, the spin–orbit part in its multicollinear form, which we trust less, differed from the projected form's by a median of 21%, and had the other sign for 6."}, "notes": ["The anisotropy field is 2K/M, the magnetic hardness is √(K/μ₀M²), and the bound on the energy product is for a coercivity as large as that field.", "The anisotropy is for 0 K, and includes the dipolar energy. We haven't tested the orbital moments against measurements.", "The remaining notes are on the crystal's structure and ground state.", "r²SCAN puts the magnetic metals Cr, Fe and Co too low in energy beside many of their compounds, so one that has been made can seem unstable, most of all where that element is among its competing phases.", "r²SCAN can give a metal moments that are too large, or that the real one lacks, and can choose the wrong order."], "structure": {"cell": {"a": 4.333, "b": 4.742, "c": 6.491, "alpha": 109.45, "beta": 89.96, "gamma": 117.03}, "sites": [["Cr", "2i", 0.141, 0.1045, 0.3428], ["Co", "2i", 0.0722, 0.3113, 0.054], ["Co", "2i", 0.2689, 0.7014, 0.4522], ["Co", "2i", 0.3283, 0.5007, 0.7554], ["Ni", "2i", 0.4629, 0.1007, 0.8535]], "relaxed_in": "r²SCAN", "starting_structure": "a calculated one from the Alexandria database"}, "values": {"anisotropy_constant_MJ_per_m3": 0.85, "anisotropy_energy_meV_per_magnetic_atom": 0.059, "easy_axis": "[0.61 1 −0.13]", "hard_axis": "[1 −0.78 −0.77]", "direction_is_clear_of_the_k_point_error": true, "anisotropy_field_T": 4.0, "magnetic_hardness_parameter": 1.94, "bound_on_the_energy_product_kJ_per_m3": 57, "spin_magnetisation_T": 0.53, "orbital_moments_μB": {"spins along [0.61 1 −0.13]": {"Cr": -0.004, "Co1": 0.08, "Co2": 0.075, "Co3": 0.072, "Ni": 0.034}, "spins along [1 0.49 0.69]": {"Cr": -0.004, "Co1": 0.075, "Co2": 0.071, "Co3": 0.07, "Ni": 0.032}}}, "ground_state": {"method": "r²SCAN", "program": "dft", "energy_above_hull_meV_per_atom": 168, "magnetic_order": "ferrimagnetic"}, "notes_on_the_results": {"notes": ["In the calculated order, spins are parallel out to 2.44 Å, and opposed in all of the Co1–Cr pairs at 2.46 Å and in all of the Co2–Cr pairs at 2.46 Å. An element's sites are numbered as they come in the structure. The real crystal's pattern can be another.", "Spin–orbit coupling is added to the collinear state by second variation. In r²SCAN the spin moments within atomic spheres are Cr −2.57, Co1 1.82, Co2 1.63, Co3 1.70, Ni 0.58 μB. The magnetic atoms are taken to be those of Cr, Co1, Co2, Co3 and Ni.", "The easiest direction is [0.61 1 −0.13]. Spins along [1 0.49 0.69] cost 0.059 meV per magnetic atom more, and along [1 −0.78 −0.77], the hardest, 0.068. The barrier between the first two is K = 0.85 MJ/m³, to within about 0.02 from the k-points and how they are summed.", "In meV per magnetic atom, the energy along [1 0.49 0.69] less that along [0.61 1 −0.13] is made of +0.060 from spin–orbit coupling in second variation with smearing, −0.002 from removing the smearing and +0.001 from the dipolar fields between the atoms (without a sample's shape). Half the change in each element's spin–orbit energy is Cr +0.004, Co +0.037, Ni +0.018. That splits what two elements cause together equally between them, and would add up to the first part if second order were exact.", "Orbital moments are means over a site's atoms, projected on orthogonalised (Löwdin) atomic orbitals, in second variation, and positive where parallel to the atom's spin.", "The dipolar part is summed over the spin density of the run without spin–orbit coupling. It leaves out each atom's field on itself, taking an atom to be all the points that lie nearest to it.", "In its projected form, r²SCAN sees the spin density only along the direction that is being tested, so a tilt of the spins away from that direction has no exchange field. Symmetry lets the spins cant when they lie along some of these directions. The projected form leaves out the energy of that canting, which can exceed the whole anisotropy, and reverse its sign.", "The finest k-mesh has 3,200 points. The directions' energies are summed on it by tetrahedra, which have no smearing but converge more slowly with the k-mesh. The density, the spin and orbital moments and the elements' shares have a Gaussian smearing of 0.1 eV. The PAW data and the cutoff, of 561 eV, are the defaults of the DFT code."]}, "run_times": {"this_property": ["r²SCAN single point (10 atoms, 400 k-points, spin-polarised): 50 s on 8 vCPUs (Intel Xeon).", "NumPy and SciPy, dipolar sum over the spin density: 4 s on 8 vCPUs (Intel Xeon).", "r²SCAN single point with force-theorem magnetic anisotropy, continued from the converged state (10 atoms, 400 k-points, 3,200-point k-mesh for the non-self-consistent bands, spin-polarised): 11 min on 8 vCPUs (Intel Xeon).", "Together these used 98 vCPU-minutes."]}}